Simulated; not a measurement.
{"fragment": "CH2", "formula": "CH2", "face": "Rh(111)", "about": "Part of a network of reactions for the thermal atomic layer deposition of Rh on itself. The slab was cut from the crystal at rev-vdW-DF2's lattice (a = 3.811 Å), and is 6.6 Å thick, with its lowest 50% of atoms held. In rev-vdW-DF2's tests of this slab with Cl, CO and an adatom, a finer k-mesh than the energies' moved an energy of adsorption by up to 0.01 eV (0.6%), a wider cell (where the site was the same) by 0.04 eV (2.1%), and more held layers by 0.06 eV (3.0%), where the percentages are of those energies' mean size. The clean slab has no moment in rev-vdW-DF2, but r²SCAN+rVV10 has a magnetic state that is 3 meV an atom lower, which isn't used.", "method": "Plane-wave PAW DFT. rev-vdW-DF2 made the structures and vibrations, from starts that learned potentials proposed, and r²SCAN+rVV10, optB88-vdW and RPBE are single points on those structures. optB88-vdW is close kin to rev-vdW-DF2, so their agreement shows little, and RPBE has no dispersion, so it binds large fragments too weakly. A star marks what is adsorbed. Each fragment is alone in its cell on a clean face, where a film that grows is crowded and rough. Energies are electronic, with no zero-point energy unless they say so. The slab is Rh64, with its lowest 32 atoms held, in a cell of 1.01 nm² by 22.5 Å, with a dipole correction. Its k-mesh is 2×2 shifted for structures and 3×3 shifted for energies, which are extrapolated from a Gaussian smearing of 0.2 eV. Each energy had a search for lower electronic states. rev-vdW-DF2's also tested for a magnet, and the other methods have spin only where it found one. Free molecules and solids were relaxed in rev-vdW-DF2 too, in cells and meshes of their own, and each method has one cutoff for them and the slab. Atoms count as bonded within 1.22 times the sum of their covalent radii plus 0.1 Å, and hollows of different stacking aren't told apart. Wavenumbers are with the slab held still, so by the reduced mass the stretch of a bond to one of its atoms is too low, by up to about half where that atom is much the lighter.", "search": "The learned potential PET-MAD relaxed 32 starts, which were made by docking it at random sites. It then tried 16 changes to the lowest. Another learned potential relaxed 48 more starts. DFT relaxed 4 of the proposed structures.", "known_errors": ["Against 9 binding energies of H, O and small molecules on Ru, Rh and Ir, derived from measurements, the mean absolute error was 0.33 eV (29% of the mean size) in rev-vdW-DF2, 0.49 (43%) in r²SCAN+rVV10, 0.33 (29%) in optB88-vdW and 0.29 (25%) in RPBE. In rev-vdW-DF2, all of them were too strong. RPBE's error is mostly that of NH₃ and two alkanes, which it binds too weakly or not at all. In rev-vdW-DF2, 7 differences between them of over 0.2 eV (0.61 on average) were 25% off, and 100% had the right sign. So rev-vdW-DF2 missed our pass mark (0.2 eV and 25%, with differences under 50% off and 85% right in sign). Trends between faces are barely tested. No measured case had a halogen, a precursor or a large ligand, or was on Mo or a compound.", "A random 75 early fragments were searched again, about three times as hard and from another seed. In rev-vdW-DF2 that found a state over 0.1 eV lower (3% of a mean formation energy) in 6 of them, by at most 0.8 eV. The larger ones among them had had about 50 to 65 starts on PET-MAD, where later ones have 112."], "formation_energy_eV": {"reaction": "CH4(g) → CH2* + H2(g)", "rev-vdW-DF2": 0.66, "r²SCAN+rVV10": 0.62, "optB88-vdW": 0.75, "RPBE": 1.19, "range": "0.57 eV, 71% of their mean size (0.13 eV without RPBE)", "signs": "agree"}, "in_rev-vdW-DF2": {"bonded": "C to 3 Rh; H to 1 Rh", "bonds_to_the_slab_Å": {"C1–Rh(s)": [2.02, 2.02, 2.16], "H3–Rh(s)": [1.81]}, "own_bonds_Å": {"C1–H2": 1.1, "C1–H3": 1.2}, "bader_charge_e": -0.26, "bader_charges_e": {"C1": -0.37, "H2": 0.1, "H3": 0.01}, "work_function_eV": {"clean": 5.43, "with_it": 5.15}, "d_band_centre_of_the_bonded_atoms_when_clean_eV": -1.77, "largest_move_of_a_slab_atom_Å": 0.09, "wavenumbers_cm-1": "268 347 406 521 614 698 1475 2019 2955", "structure_Å": "C1 0.00 0.00 1.43; H2 0.44 -0.25 2.41; H3 -0.99 0.58 1.80; Rh(s) 1.28 0.82 0.09; Rh(s) -0.07 -1.52 0.09; Rh(s) -1.46 0.84 0.07"}, "run_times": ["a search for a fragment's poses with the learned potential PET-MAD (67 atoms): 74 s on 16 vCPUs (AMD EPYC).", "relaxations with a learned potential, and not DFT (67 atoms): 3 s on one shared H100.", "rev-vdW-DF2 relaxation of a slab, 5 runs (64 to 67 atoms): 27 to 89 s each on 16 vCPUs (AMD EPYC).", "rev-vdW-DF2 single point on a slab, with a search for lower electronic states, 3 runs (64 to 67 atoms): 21 to 254 s each on 16 vCPUs (AMD EPYC).", "r²SCAN+rVV10 single point on a slab, with a search for lower electronic states, 2 runs (64 to 67 atoms): 95 to 103 s each on 16 vCPUs (AMD EPYC).", "optB88-vdW single point on a slab, with a search for lower electronic states, 2 runs (64 to 67 atoms): 34 to 43 s each on 16 vCPUs (AMD EPYC).", "RPBE single point on a slab, with a search for lower electronic states, 2 runs (64 to 67 atoms): 26 to 37 s each on 16 vCPUs (AMD EPYC).", "rev-vdW-DF2 force constants of an adsorbate by finite differences in the DFT code (67 atoms): 176 s on 16 vCPUs (AMD EPYC)."]}